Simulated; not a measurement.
{"formula": "VMnPd2", "space_group": "P4/mmm", "property": "relaxed structure and formation energy", "method": {"name": "r²SCAN", "program": "dft", "known_error": "On magnetic metals in our tests, it missed measured formation enthalpies by 0.08 eV per atom and volumes by 2% on average. Its competing phases and elements may have used any of our builds. Put on one zero, their energies agreed within 0.13 meV per atom in nine of ten, but about one magnetic run in fifty ended in another state."}, "notes": ["A learned potential took the relaxation's first steps, and DFT finished it. No distortion of lower symmetry was looked for, except any that an order of spins or orbitals brings, so the crystal may be unstable against one.", "The hull is built from a list of measured and predicted phases of these elements, in the same method. Most of those were relaxed by a learned potential and then loosely by DFT, which in a few left the potential's cell as it was.", "In our tests the cohesive energies of 22 transition metals missed by 0.4 eV per atom on average, and a compound carries its elements' errors in proportion.", "The states at the Fermi level are averaged over about 0.1 eV.", "The formation energy is relative to bcc V, antiferromagnetic δ-Mn (lower in r²SCAN than its usual form) and fcc Pd (ferromagnetic in r²SCAN, unlike the real metal; the moments lower that metal by about 10 meV per Pd atom).", "Our list of phases has no other structure of this formula, so none was compared.", "r²SCAN can give a metal moments that are too large, or that the real one lacks, and can choose the wrong order."], "structure": {"cell": {"a": 3.921, "c": 3.775}, "sites": [["V", "1a", 0, 0, 0], ["Mn", "1c", 0.5, 0.5, 0], ["Pd", "2e", 0, 0.5, 0.5]], "relaxed_in": "r²SCAN", "before_relaxation": {"source": "a calculated one from the Alexandria database", "space_group": "P4/mmm", "cell": {"a": 3.878, "c": 3.844}, "sites": [["V", "1a", 0, 0, 0], ["Mn", "1c", 0.5, 0.5, 0], ["Pd", "2e", 0, 0.5, 0.5]]}}, "values": {"formation_energy_eV_per_atom": -0.396, "energy_above_hull_meV_per_atom": 7, "cohesive_energy_eV_per_atom": 4.42, "band_gap_eV": 0.0, "states_at_fermi_level_per_eV_per_atom": 0.69, "unenhanced_sommerfeld_coefficient_mJ_per_K2_per_mol_of_atoms": 1.62, "density_g_per_cm3": 9.12, "volume_Å3_per_atom": 14.51, "magnetic_order": "ferrimagnetic", "kind_of_order_is_decided_in_this_method": true, "net_moment_μB_per_formula_unit": 1.69, "dimensions_of_bonding": 3, "is_polar": false, "nearest_neighbours_Å": {"Mn–Pd": 2.72, "V–Pd": 2.72}, "neighbours": {"V": "8 Pd at 2.72 Å and 4 Mn at 2.77 Å [cuboctahedron]", "Mn": "8 Pd at 2.72 Å and 4 V at 2.77 Å [cuboctahedron]", "Pd": "4 V at 2.72 Å, 4 Mn at 2.72 Å and 4 Pd at 2.77 Å [cuboctahedron]"}, "shortest_distances_of_other_pairs_Å": {"V–V": 3.78, "Mn–Mn": 3.78}, "lowest_mixture_of_other_formulas": [{"formula": "MnPd", "space_group": "P4/mmm", "share_of_atoms": 0.5, "formation_energy_eV_per_atom": -0.544, "structure_is_from": "the Materials Project"}, {"formula": "V3Pd2", "space_group": "I4/mmm", "share_of_atoms": 0.312, "formation_energy_eV_per_atom": -0.228, "structure_is_from": "OQMD"}, {"formula": "VPd2", "space_group": "Immm", "share_of_atoms": 0.188, "formation_energy_eV_per_atom": -0.314, "structure_is_from": "the Materials Project"}], "energy_above_that_mixture_meV_per_atom": 7}, "run_times": {"relaxation_and_ground_state": ["The learned potential PET-OMat, first guess at the structure, which DFT may not use (4 atoms): 10 s on 4 vCPUs (AMD EPYC).", "r²SCAN single point, 14 runs (spin-polarised): from 6 s (4 atoms, 150 k-points) to 33 s (8 atoms, 384 k-points, light settings) on 4 vCPUs (AMD EPYC), summing to 3.7 min.", "r²SCAN single point (8 atoms, 9×9×9 k-mesh, spin-polarised): 19 s on 16 vCPUs (AMD EPYC).", "r²SCAN relaxation (4 atoms, 640 k-points, spin-polarised, 9 steps): 94 s on 4 vCPUs (AMD EPYC).", "r²SCAN relaxation, 3 runs (spin-polarised): from 10 s (8 atoms, 7×7×7 k-mesh, 2 steps) to 32 s (8 atoms, 7×7×7 k-mesh, 15 steps) on 16 vCPUs (AMD EPYC), summing to 67 s.", "r²SCAN single point with band energies (4 atoms, 3,456 k-points, bands at 333 k-points, spin-polarised): 17 s on 16 vCPUs (AMD EPYC).", "Together these used 49 vCPU-minutes."]}}